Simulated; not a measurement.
{"formula": "Y2Pd", "space_group": "Pnma", "property": "surface energy and work function", "of": {"face": "(1 0 0)", "termination": "Y, with Y at 0.91 Å and Pd at 1.61 Å beneath it as cut"}, "method": {"name": "r²SCAN on a slab", "program": "dft", "known_error": "In our r²SCAN tests, work functions were 0.2 eV too low on average and up to 0.7 (37 faces of 16 crystals), and five elements' mean surface energies within 21% of measurement; compounds' are untested."}, "notes": ["The surface stress is rough: in our test on one face of a metal, it went from 0.8 to 1.9 N/m with the mesh and the thickness.", "The cut breaks 18.6 Y–Y (3.45 to 3.51 Å) and 13.9 Y–Pd (2.86 to 3.13 Å) bonds per nm², for the two new faces together.", "The slab is bare and stoichiometric. A learned potential (PET-OMat) chose its cut and starting positions, from which r²SCAN relaxed it. A reconstruction may have been missed, and no other thickness was tried."], "caution": "The crystal's structure or ground state is in some doubt; see the notes after the results.", "values": {"surface_energy_J_per_m2": 1.24, "work_function_eV": 2.74, "tensile_surface_stress_averaged_over_directions_N_per_m": 1.7, "outer_atoms_move_out_from_slab_middle_A": {"Y": -0.28}}, "structure": {"cell": {"a": 7.106, "b": 4.921, "c": 8.758}, "sites": [["Y", "4c", 0.0147, 0.25, 0.1689], ["Y", "4c", 0.1428, 0.25, 0.5837], ["Pd", "4c", 0.2408, 0.25, 0.9079]], "relaxed_in": "r²SCAN", "starting_structure": "a calculated one from the Open Quantum Materials Database", "slab": {"atoms": 24, "thickness_A": 14.2, "surface_cell": {"a": 4.92, "b": 8.76, "gamma": 90.0}}}, "ground_state": {"method": "r²SCAN", "program": "dft", "energy_above_hull_meV_per_atom": 5, "magnetic_order": "none"}, "notes_on_the_results": {"notes": ["Another cut of this face gives 1.21 J/m², as the mean of its two sides.", "Another cut of this face gives 1.22 J/m², as the mean of its two sides.", "The remaining notes are on the crystal's structure and ground state.", "Learned potentials relaxed some other structures of this formula and put them higher, and DFT didn't calculate them, so one may still be lower."]}, "run_times": {"this_property": ["The learned potential PET-OMat, first guess at the structure, which DFT may not use (12 atoms): 9 s on 4 vCPUs (AMD EPYC).", "The learned potential PET-OMat, screening and relaxations of candidate slabs, 3 runs (at most 112 atoms): from 42 s (1 face) to 4.0 min (13 faces) on 16 vCPUs, summing to 5.4 min.", "r²SCAN relaxation in a fixed cell, 5 runs (cell with vacuum): from 27 s (24 atoms, 40 k-points, 5 steps) to 3.1 min (48 atoms, 20 k-points, 6 steps) on 16 vCPUs, summing to 6.2 min.", "r²SCAN single point, 9 runs: from 20 s (24 atoms, 77 k-points, cell with vacuum) to 2.1 min (48 atoms, 42 k-points, cell with vacuum) on 16 vCPUs, summing to 7.8 min.", "Together these used 5.2 vCPU-hours.", "These runs were for 5 cuts of its faces together."]}}